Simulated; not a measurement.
{"formula": "Pd2VO6", "space_group": "P4_2/mnm", "property": "electric field gradients and quadrupole couplings", "method": {"name": "r²SCAN", "program": "dft", "known_error": "In our tests on 74 crystals, none a known magnet or with a U, 83 quadrupole couplings lay typically 10% from the measured ones, but small ones can be far off, and in four salts with nearly degenerate d orbitals Fe's Mössbauer splittings were mostly 1.6 to 3 times too large."}, "notes": ["The gradients are for atoms at rest. Vzz is the tensor's principal value of largest size. A coupling is the size of eQVzz/h, for the isotope's tabulated quadrupole moment Q (Stone, IAEA, INDC(NDS)-0833, 2021). A site's number counts its element's sites in the structure's order.", "The gradients are those of the magnetic state, whose order, uneven filling of the orbitals or slight distortion can give a site a gradient or an asymmetry that the structure's symmetry forbids. Where it makes a site's atoms differ, the largest is given. An NQR line leaves out the hyperfine field of that order, which would split it.", "The remaining notes are on the crystal's structure and ground state.", "r²SCAN can choose the wrong magnetic order, or give one to a crystal that really has none."], "caution": "Some of these results are doubtful; see the notes after them.", "values": {"sites": {"Pd": {"Vzz_1e21_V_per_m2": null}, "V": {"Vzz_1e21_V_per_m2": -6.57, "asymmetry": 0.88, "Vzz_axis": "along c", "isotope": "51V", "quadrupole_coupling_size_MHz": 8.26, "highest_NQR_line_MHz": 1.62}, "O1": {"Vzz_1e21_V_per_m2": -14.6, "asymmetry": 0.26, "isotope": "17O", "quadrupole_coupling_size_MHz": 9.02, "highest_NQR_line_MHz": 2.67}, "O2": {"Vzz_1e21_V_per_m2": -12.2, "asymmetry": 0.88, "isotope": "17O", "quadrupole_coupling_size_MHz": 7.57, "highest_NQR_line_MHz": 2.04}}}, "structure": {"cell": {"a": 4.522, "c": 9.105}, "sites": [["Pd", "4e", 0, 0, 0.3327], ["V", "2a", 0, 0, 0], ["O", "4f", 0.2994, 0.2994, 0], ["O", "8j", 0.3108, 0.3108, 0.3409]], "relaxed_in": "r²SCAN", "starting_structure": "a calculated one from the Alexandria database"}, "ground_state": {"method": "r²SCAN", "program": "dft", "energy_above_hull_meV_per_atom": 48, "magnetic_order": "antiferromagnetic"}, "notes_on_the_results": {"notes": ["In 10²¹ V/m², Vzz comes out as −5.59 (asymmetry 0.23) at Pd. That isn't given as a value, since it's what is left of large parts that cancel, on which our codes have disagreed.", "By Löwdin's projections, V's d orbitals hold 3.19 electrons, and dxy + dx²−y² − (dxz + dyz)/2 − dz² is −0.20, with z along the axis of Vzz. These counts move charge from anions to cations, so they compare only between sites with like neighbours, and to about 0.03 electron. A positive imbalance makes Vzz more positive, but uneven p orbitals, which aren't counted, often outweigh it.", "Where the asymmetry is near 1, Vzz's sign and axis say little.", "The remaining notes are on the crystal's structure and ground state.", "Without a U, the gap in r²SCAN of a compound with moments on an open d shell can be several times too narrow."]}, "run_times": {"this_property": ["r²SCAN single point with electric field gradients, 2 runs (36 atoms, spin-polarised): 76 s (160 k-points) and 2.0 min (256 k-points) on 16 vCPUs (AMD EPYC).", "r²SCAN single point (36 atoms, 256 k-points, spin-polarised): 2.9 min on 16 vCPUs (AMD EPYC).", "Together these used 99 vCPU-minutes."]}}